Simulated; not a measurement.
{"formula": "Ba2PdAg", "space_group": "P2_1/m", "property": "optical response and colour of a metal", "method": {"name": "r²SCAN", "program": "dft", "known_error": "In our tests on 21 metals, its reflectance near 633 nm missed the measured one by 4 percentage points in the median, but by 19 to 28 in copper, TiN and AuAl₂, and in an earlier test by 38 in VN."}, "notes": ["The spectrum is that of independent particles, without local fields or spin–orbit coupling. The free electrons' damping isn't calculated, but taken as 0.1 eV. The transitions between bands are smeared by 0.1 eV, and their lifetimes, which would smooth peaks and dips, are left out.", "A reflectance is a flat surface's at normal incidence, and the colour is that of its mirror reflection in daylight. They and ε are means over polarisations. The film is free-standing and has that mean ε, and the sunlight is AM1.5G. The sphere is far smaller than the wavelength, and a value for a range is a mean over photon energy. The dip is the lowest clear local minimum from 390 to 750 nm, and its place is only rough.", "r²SCAN puts the filled d bands of Ag too high, so any transitions from them begin too low, in a true metal by some tenths of an eV.", "The lowest plasmon is taken as the first energy at which ε₁ rises through zero with an ε₂ under 2, or under 5 if that zero is sharp. The strongest peak of energy loss can lie far higher."], "caution": "The crystal's structure or ground state is in some doubt; see the notes after the results.", "values": {"unscreened_plasma_energy_of_free_electrons_eV": 3.51, "least_unscreened_plasma_energy_over_polarisations_eV": 3.12, "polarisation_of_plasmon_and_onset": "in the direction in which the crystal conducts best", "lowest_plasmon_eV": 5.57, "interband_onset_eV": null, "reflectance_percent": {"450 nm": 40, "550 nm": 45, "633 nm": 44, "650 nm": 45}, "permittivity_at_633_nm": {"ε1": 0.13, "ε2": 11}, "dip_in_reflectance": {"wavelength_nm": 460, "reflectance_percent": 40}, "interband_ε2": {"0.5 eV": 11, "0.75 eV": 10, "1 eV": 11, "1.25 eV": 16, "1.5 eV": 16, "2 eV": 11, "3 eV": 8.7, "5 eV": 2.5}, "colour_CIELAB": {"L*": 72, "a*": -1, "b*": 4, "C*": 4}, "sunlight_absorbed_by_an_opaque_piece_percent": 52, "daylight_through_a_10_nm_film_percent": 40, "width_of_hyperbolic_range_eV": 0.0, "absorption_of_a_small_sphere_in_water_um2_per_um3": {"400 to 700 nm": 24, "700 to 1350 nm": 9.0}, "mean_interband_ε2_from_800_to_2500_nm": 13}, "structure": {"cell": {"a": 6.588, "b": 4.778, "c": 9.062, "beta": 110.4}, "sites": [["Ba", "2e", 0.2228, 0.25, 0.4378], ["Ba", "2e", 0.2317, 0.25, 0.9255], ["Pd", "2e", 0.6312, 0.25, 0.2833], ["Ag", "2e", 0.6408, 0.25, 0.7833]], "relaxed_in": "r²SCAN", "starting_structure": "a calculated one from the Open Quantum Materials Database"}, "ground_state": {"method": "r²SCAN", "program": "dft", "energy_above_hull_meV_per_atom": 1, "magnetic_order": "none"}, "notes_on_the_results": {"notes": ["The free electrons' plasma energy is 3.51 eV (3.8 along b, 3.6 at 5° from c and 3.1 nearly perpendicular to the bc plane). The plasmon is given for light polarised in the direction in which the crystal conducts best. That polarisation's ε₁ first rises through zero at 0.94 eV, but with an ε₂ of 13 that is too damped to count as a plasmon. The lowest zero that is sharp, or has little loss, is the plasmon at 5.57 eV.", "Up to 8 eV, the mean ε₂ of the transitions between bands has a local peak of 17 at 1.4 eV. For light polarised in the direction in which the crystal conducts best, the ε₂ of the transitions between bands is already over 1 at 0.3 eV, the lowest energy that is looked at, so no onset is given. A clear window, in which it stays under 1 just above the plasmon, is looked for only where the plasmon lies under 5 eV.", "At 633 nm, by axis, ε is −3.3 + 13i along b, 1.2 + 12i nearly perpendicular to the bc plane and 2.5 + 9.6i at 3° from c. Depending on the polarisation, the reflectance runs from 37 to 52%, a contrast of 15 points.", "Between 0.5 and 5 eV, a small sphere of it in water absorbs with its most prominent peak at 4.80 eV, where its cross-section for each volume is 117 μm² per μm³ and ε is −2.1 + 2.4i for the polarisation that absorbs most. The sphere's plasmon needs ε₁ near −3.5 and a small ε₂.", "From 1.38 eV to 3.34 eV, ε₁ is negative for one polarisation and positive for another, and that is the widest of several such stretches. But to count as hyperbolic it has to be larger in size than ε₂ in both, and no such range is 0.05 eV wide. Within that stretch it comes nearest at 2.68 eV, where ε is −2.3 + 7.3i along b and 2.5 + 8.6i nearly perpendicular to the ab plane.", "The remaining notes are on the crystal's structure and ground state.", "Learned potentials relaxed some other structures of this formula and put them higher, and DFT didn't calculate them, so one may still be lower."]}, "run_times": {"this_property": ["r²SCAN single point with independent-particle optics (8 atoms, 240 k-points, 102 empty bands): 88 min on 4 vCPUs (AMD EPYC)."]}}